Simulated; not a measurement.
{"formula": "YGa2", "space_group": "P6/mmm", "property": "phonon-limited electrical resistivity", "method": {"name": "Harmonic phonons and their coupling to the electrons by linear response in r²SCAN, without spin–orbit coupling, and then the Boltzmann equation, whose result our own script scales to the converged plasma energy", "program": "dft", "known_error": "In our tests it gave 0.35 to 1.6 times the measured resistivities of 37 compounds, and typically 0.85 times."}, "notes": ["The mesh of phonons stands for a supercell 12 Å wide. The electrons' smearing of 0.4 eV, with which the phonons were calculated, can hide a weak charge-density wave. For the sums over the Fermi surface, the phonons and their coupling were interpolated onto a much denser mesh.", "The resistivity that is given without an axis is the inverse of the conductivity's mean over directions, the mean free path is a mean too, and the plasma energy a root mean square.", "In our tests on 20 superconductors, λ in r²SCAN was typically 1.5 times the value inferred from experiment."], "caution": "The crystal's structure or ground state is in some doubt; see the notes after the results.", "values": {"resistivity_300K_microohm_cm": 28, "resistivity_by_axis_300K_microohm_cm": {"a": 23, "c": 48}, "resistivity_rise_300K_percent_per_K": 0.35, "resistivity_77K_microohm_cm": 5.6, "resistivity_of_8nm_wire_along_best_of_three_axes_300K_microohm_cm": 38, "current_weighted_mean_free_path_300K_nm": 6.1, "drude_lifetime_300K_fs": 7.6, "electronic_thermal_conductivity_by_wiedemann_franz_300K_W_per_m_K": 26, "plasma_energy_eV": 4.8, "plasma_energy_by_axis_eV": {"a": 5.0, "c": 4.2}, "root_mean_square_fermi_speed_1e6_m_per_s": 0.71, "states_of_both_spins_at_fermi_level_per_eV_per_atom": 0.37, "electron_phonon_coupling_lambda": 0.58, "transport_electron_phonon_coupling": 0.56, "phonon_energy_below_which_half_of_the_transport_coupling_lies_meV": 9.8, "phonon_energy_below_which_half_of_the_resistivity_at_77K_lies_meV": 9.1}, "measured": ["Measured on YGa2 (P6/mmm): resistivity 48 μΩ cm (film, 295 K, four-probe)."], "structure": {"cell": {"a": 4.176, "c": 4.135}, "sites": [["Y", "1a", 0, 0, 0], ["Ga", "2d", "1/3", "2/3", 0.5]], "relaxed_in": "r²SCAN", "starting_structure": "a measured one from the Crystallography Open Database"}, "ground_state": {"method": "r²SCAN", "program": "dft", "energy_above_hull_meV_per_atom": 0, "magnetic_order": "none"}, "notes_on_the_results": {"notes": ["In μΩ cm, the resistivity is 1207 times the transport coupling, λ_tr, over the square of the plasma energy in eV, times 0.98 for how fully 300 K excites the phonons, and times 0.97 for the rest: the current favours the states that scatter least, and the bands change within kT of the Fermi level. The rise with temperature and the value at 77 K are by Ziman's formula, which at 77 K lay 10 to 80% above the full Boltzmann equation in our tests.", "The wire is a square one along a, the best of three directions at right angles, whose walls scatter every electron diffusely. Wires in other directions may differ: in our two tests on cubic metals, they gave up to 7% more in NiAl, and about twice as much in ReO₃.", "The mean free path isn't scaled to the converged plasma energy, and its convergence with the mesh for the Fermi surface wasn't checked. With an eighth of the points on the mesh for the Fermi surface, the resistivity comes out within 1%, and changes by up to 3% along single directions, and the wire's differs by under 1%. The full mesh's density of states is within 3% of the converged one. The phonons' own mesh wasn't refined. The phonons were calculated directly at none of the wavevectors that would double the primitive cell, so an instability there could be missed.", "The remaining notes are on the crystal's structure and ground state.", "Learned potentials relaxed some other structures of this formula and put them higher, and DFT didn't calculate them, so one may still be lower."]}, "run_times": {"this_property": ["r²SCAN single point (3 atoms, 6×6×6 k-mesh): 3 s on 4 vCPUs (AMD EPYC 9R45).", "r²SCAN relaxation, 2 runs (3 atoms, 4 steps): 4 s (9×9×9 k-mesh) and 9 s (16×16×16 k-mesh) on 4 vCPUs.", "r²SCAN DFPT electron–phonon coupling with its ground state, Boltzmann resistivity and Eliashberg equations (3 atoms, 9×9×9 k-mesh, 3×3×3 q-mesh, 24×24×24 fine k- and q-mesh): 7.0 min on 16 vCPUs (Intel Xeon).", "Together these used 1.9 vCPU-hours."]}}